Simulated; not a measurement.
{"formula": "MnF2", "space_group": "Pbcn", "property": "lattice thermal conductivity", "of": {"temperature_K": 600}, "method": {"name": "the phonons' Boltzmann equation with three-phonon, four-phonon and isotope scattering but none by spins, and wave-like tunnelling between branches, on forces from r²SCAN+U", "program": "The DFT code, phono3py 4.13 and FourPhonon 1.3, with our own scripts for the force constants", "known_error": "In our tests near 300 K, some in PBEsol, crystals that were too anharmonic for this method or had imaginary modes came out at 0.3 to 4 times the measured value."}, "notes": ["The forces are those of the antiferromagnetic state that was calculated, at 0 K. Heat that the spins carry is left out, and so is their scattering of phonons. That scattering would lower the lattice's part, above all where the spins are disordered. In our test at 300 K, MnF₂, MnO and MnTe, and NiO and Fe₂O₃ with a U, came out at 0.7 to 1.4 times their measured conductivities, but Cr₂O₃ at 3.4 times.", "Wavevectors q are in the reciprocal axes of the conventional cell.", "The remaining notes are on the crystal's structure and ground state.", "In our tests on five chlorides and bromides, the gap in r²SCAN with a U was up to 1.5 eV too narrow. We have tested no fluoride, whose gap may be several eV too narrow.", "r²SCAN+U can choose the wrong magnetic order, or give one to a crystal that really has none."], "caution": "Some of these results are doubtful; see the notes after them.", "values": {"conductivity_W_per_m_K": null}, "structure": {"cell": {"a": 4.956, "b": 5.817, "c": 5.365}, "sites": [["Mn", "4c", 0, 0.1708, 0.25], ["F", "8d", 0.2285, 0.1059, 0.5789]], "relaxed_in": "r²SCAN+U (U = 1.7 eV on Mn)", "starting_structure": "a calculated one from the Materials Project"}, "ground_state": {"method": "r²SCAN+U", "program": "dft", "energy_above_hull_meV_per_atom": 0, "magnetic_order": "antiferromagnetic"}, "notes_on_the_results": {"notes": ["The conductivity isn't settled, since in displacements as large as thermal motion's at 600 K the cubic forces are 33.0% of the harmonic ones, and we trust force constants of the lattice at rest only up to 30%. The fitted force constants give no imaginary phonon.", "Its phonons' widths are on average 8.2% of their frequencies, where we trust this perturbation theory only up to 8%. The solution itself came to 2.26 W/(m K), as a mean over directions. That and the figures below may be far off, and count as no values. In our tests, crystals that were too anharmonic mostly came out at 0.4 to 0.9 times their measured conductivities, but CuI at 4 times. The force constants were fitted to the forces in 58 randomly displaced supercells, with Born charges found by perturbation theory with PBEsol+U, on the crystal as relaxed in that, with a U of 3.9 eV on Mn.", "By direction, the solution came to 2.17 W/(m K) along a, 2.13 along b and 2.49 along c.", "The heat capacity is 3.11 MJ/(m³ K). In displacements as large as classical thermal motion's, the cubic forces are 33% of the harmonic ones. The strongest bonds set that figure, which says little of a loosely held atom. Over all the modes, most of which carry little heat, the phonons' widths are on average 8.2% of their frequencies. Four-phonon collisions make 20% of the scattering of those that carry the heat.", "Half of the heat is carried by phonons below 65 cm⁻¹, and nine tenths below 229, in a spectrum that reaches 498. Half is carried by free paths of over 4.7 nm, in modes that hold 2.0% of the heat capacity. Half is carried by phonons that are faster than 2.3 km/s, and half by those that live longer than 1.9 ps. These medians follow whichever modes still carry the heat, so more scattering can raise them.", "By frequency, in steps of 50 cm⁻¹ from zero, the shares of the heat are 35, 33, 12, 7, 6 and 3%, with 4% above 300. By branch, counted from the lowest at each wavevector, the first 6 carry 27, 22, 16, 2, 2 and 2%, and the other 30 together 29%.", "These are the 8 modes with the largest shares of the heat on this mesh of 729 wavevectors, each with its number of equivalent wavevectors, its frequency, speed and lifetime, and their joint share: branch 3 at q = (1/9, 0, 0), ×2, 38 cm⁻¹, 5.0 km/s, 7.7 ps, 1.8%; branch 3 at q = (0, 0, 1/9), ×2, 37 cm⁻¹, 5.1 km/s, 7.8 ps, 1.7%; branch 2 at q = (1/9, 1/9, 1/9), ×8, 34 cm⁻¹, 2.8 km/s, 7.9 ps, 1.6%; branch 3 at q = (0, 1/9, 0), ×2, 32 cm⁻¹, 4.9 km/s, 8.4 ps, 1.5%; branch 1 at q = (0, 1/9, 1/9), ×4, 25 cm⁻¹, 2.7 km/s, 15 ps, 1.5%; branch 2 at q = (0, 0, 1/9), ×2, 20 cm⁻¹, 2.9 km/s, 20 ps, 1.4%; branch 1 at q = (1/9, 1/9, 1/9), ×8, 23 cm⁻¹, 2.3 km/s, 9.7 ps, 1.3%; branch 1 at q = (1/9, 0, 0), ×2, 22 cm⁻¹, 2.9 km/s, 16 ps, 1.3%. The modes nearest Γ also stand for the longer waves that the mesh misses, so their shares, and those of the lowest frequencies, depend on the mesh. The four-phonon rates are sampled at random, so the lifetime and share of a mode that is scattered mostly that way can be far off.", "It would be 19% higher without four-phonon scattering, the same with one isotope of each element, and the same by relaxation times, which treat every collision as resisting the flow. Tunnelling between modes gives 29% of it, or 0.67 W/(m K), which is left out of the shares of the heat above. Our own correction for the longest sound waves, which phono3py's mesh samples poorly, gives 7% of the conductivity. In grains of 100 nm, whose walls scatter every phonon, it is 2.09 W/(m K), or 92% as much. That includes 0.67 W/(m K) of tunnelling, which was calculated again with the walls' scattering added to the modes' widths. Of the heat in those grains, tunnelling aside, half is carried below 72 cm⁻¹ and nine tenths below 237, and the lowest three branches carry 61%. With tunnelling, the conductivity within such a grain is 1.99 W/(m K) along a, 1.98 along b and 2.30 along c. Tunnelling isn't calculated again for the mean values without four-phonon scattering and with one isotope of each element, but is held at 0.67 W/(m K).", "By the fitted force constants, the lowest optical mode at Γ is 88 cm⁻¹, with 88% of its kinetic energy on F and 12% on Mn; and the lowest mode of the waves that double the cell, at q = (1/2, 1/2, 0), is 61 cm⁻¹, with 76% of its kinetic energy on Mn and 24% on F. A mode can be low because its atoms are heavy, so these shares needn't show which atom is held most loosely.", "At 600 K its phonons are strongly damped. Heat then also shifts their frequencies, which is left out, and can change the value by a third or more.", "A separate calculation of its harmonic spectrum, by frozen waves, found no imaginary mode at its own wavevectors.", "The remaining notes are on the crystal's structure and ground state.", "The crystal's relaxation began in space group P-42m with 12 atoms in the primitive cell, and didn't keep that symmetry.", "The pattern of the opposed spins is in doubt, since the order that was lowest in rougher runs seems to lack a change of structure by which the ground state gained. In rougher runs, whose k-points may differ, another magnetic order lies only 2.5 meV per Mn below the one that is given, and has a gap in r²SCAN+U that is about 0.4 eV wider.", "Against the structure on which the magnetic orders were first compared, the lowest one's relaxation strains the crystal by up to 4.2% and shifts atoms by up to 0.80 Å."]}, "run_times": {"this_property": ["Drawing of randomly displaced supercells: 2 s on 4 vCPUs (Intel Xeon).", "r²SCAN+U single point, 62 runs (spin-polarised): from 12 s (72 atoms, 4 k-points) to 91 s (120 atoms, 2×2×2 k-mesh) on 16 vCPUs (AMD EPYC), summing to 36 min.", "PBEsol+U single point, 2 runs (spin-polarised): 21 s (24 atoms, 30 k-points) and 27 s (12 atoms, 240 k-points) on 4 vCPUs (AMD EPYC).", "PBEsol+U single point (24 atoms, 120 k-points, spin-polarised): 16 s on 16 vCPUs (AMD EPYC).", "PBEsol+U relaxation (24 atoms, 30 k-points, spin-polarised, 6 steps): 19 s on 16 vCPUs (AMD EPYC).", "PBEsol+U single point with band energies, 3 runs (12 atoms, 240 k-points, spin-polarised): from 11 s (bands at 27 k-points) to 20 s (bands at 128 k-points) on 16 vCPUs (AMD EPYC), summing to 43 s.", "PBEsol+U DFPT permittivity and Born charges with their ground state (12 atoms, 60 k-points, spin-polarised): 1.9 min on 16 vCPUs (AMD EPYC).", "phono3py and FourPhonon, phonon Boltzmann transport with three-phonon scattering and randomly sampled four-phonon processes, after a fit of force constants to given forces (12 atoms, 729 three-phonon q-points): 3.5 min on 16 vCPUs (Intel Xeon).", "Together these used 11 vCPU-hours."]}}